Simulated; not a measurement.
{"material": "A free film of monoclinic (P2₁/c) ZrO2 with (100) faces, 6 layers of cations thick, at -1.5% biaxial strain, bare", "series": ["A free film of monoclinic (P2₁/c) ZrO2 with (100) faces, 6 layers of cations thick, bare. What changes is the strain.", "A free film of ZrO2 with faces that come from the fluorite cube's {100}, 6 layers of cations thick, at -1.5% biaxial strain, bare. What changes is the phase and its face.", "A free film of a compound in the phase monoclinic (P2₁/c) with (100) faces, 6 layers of cations thick, at -1.5% biaxial strain, bare. What changes is the compound."], "method": "Plane-wave PAW DFT in VASP 6.6.1, with static nuclei and a 600 eV cutoff, on a neutral periodic film of Zr12O24 with 14 Å of vacuum and a dipole correction. It was cut from the crystal's r²SCAN+rVV10 structure (indexed on a cell of 5.130, 5.234 and 5.291 Å at 90.0°, 99.1° and 90.0°), with a face of 5.155 × 5.212 Å at 90.0°. Energies are on a 2×2 k-mesh that is shifted off Γ. Levels are on a 2×2 one with Γ, which can miss a band's edge, and so are HSE06's energies, as differences from r²SCAN+rVV10's. One-shot HSE06 is HSE06's energy and levels on r²SCAN+rVV10's orbitals, without self-consistency. There is no vibrational energy, substrate or electrode. The learned potential PET-MAD, with an electrostatic term of ours, relaxed 178 arrangements of a face on 1 cut between the layers of cations, with the inside held, and then 22 whole films. It also relaxed 4 starts made from the forms that like films take at another thickness or strain, in a smaller cell or in a like compound. With steps from PET-MAD, r²SCAN+rVV10 relaxed 2 structures, and this is the lowest that keeps the phase. The others ended +0.10 eV from it. No larger cell was searched, and no other phase unless this film or a like one fell into it. Every atom was free, with no symmetry. The other functionals' values are single points on that structure and on its crystal's. By our own marks, a film keeps its phase if at most a twentieth of its middle layers' bonds break, as few are new, and as vectors they lie within 0.42 Å of the crystal's on average. A bond that moves by over 1.2 Å counts as broken.", "known_errors": ["r²SCAN+rVV10's bare surface energies, as means over Wulff shapes, against 17 measured on oxides, nearly all by calorimetry on powders: 28% off on average (our mark is 25%), and 7 are too large in size; the changes between them are 79% off (mark 50%), and 37 of 49 go the right way. This missed our marks. The measurements disagree too: monoclinic ZrO2 has 3.45 J/m² by its heat of solution (Radha et al., 2009), and 1.93 by that of adsorbing water (Drazin and Castro, 2015).", "r²SCAN+rVV10's shifts of the outer atoms, against 18 from diffraction on TiO2, Al2O3, MgO and ZnO: 64% off on average (our mark is 40%), and 12 are too large in size; 16 of 18 have the right sign. This missed our marks.", "The crystals' ionisation energies in HSE06, one-shot or self-consistent, against 9 from photoemission on oxides and GaN: 7% off on average (our mark is 10%), and 3 are too large in size; the changes between them are 71% off (mark 50%), and 24 of 27 go the right way. This missed our marks.", "A search with twice the effort, from another seed, found a lower form, by over 0.02 J/m², in 0 of 40 bare films that keep their phase. The largest gain was 0.00 J/m², or 0% of their mean surface energy.", "The records give the forms so found, but a film with no such start may have missed as much.", "In PBEsol, Quantum ESPRESSO's energies for each area differ from VASP's by 1.1% on average, in 82 of our bare films.", "On average over the 319 of our bare ZrO2 films that had both, one-shot HSE06 differs from self-consistent HSE06 by 0.2% in the energy for each area, +0.05 eV (+0.6%) in the ionisation energy and +0.12 eV (+2.4%) in the gap."], "thickness_at_the_crystal's_density_nm": 1.54, "r²SCAN+rVV10_phase": "Of the 40 bonds that its middle has as cut, it has broken 0, and it has made 0 new. As vectors they lie 0.03 Å from the crystal's. The coordination there is 6.8. So it keeps its phase.", "energies": {"about": "The film's energy over that of its crystal under the same strain, for the area of its two faces, so it's their mean.", "surface_energy_J_per_m2": {"r²SCAN+rVV10": 2.007, "r²SCAN": 1.78, "PBEsol": 1.647, "LDA": 1.874, "one-shot HSE06": 1.673, "HSE06": 1.67, "spread_as_percent_of_the_main_value": 18}, "the_compound's_usual_phase": "monoclinic (P2₁/c)", "the_film's_energy_over_that_phase's_crystal_meV_per_cation": {"r²SCAN+rVV10": 579.6, "r²SCAN": 522.7, "PBEsol": 474.3, "LDA": 520.5, "one-shot HSE06": 485.0, "HSE06": 484.4}, "its_own_crystal's_part_of_that_meV_per_cation": {"r²SCAN+rVV10": 18.5, "r²SCAN": 25.1, "PBEsol": 14.1, "LDA": -3.2, "one-shot HSE06": 17.5, "HSE06": 17.8}}, "r²SCAN+rVV10_stress": {"about": "The film's stress beyond its crystal's, as the mean of its two faces. It's positive where a face would shrink, and x is along the cell's first axis.", "surface_stress_N_per_m": {"xx": 1.42, "yy": -1.03, "xy": 0.0}, "the_crystal's_own_GPa": {"xx": -6.88, "yy": -4.24, "xy": -0.01}}, "levels_eV": {"the_top's_vacuum_over_the_bottom's": {"r²SCAN+rVV10": 0.0, "r²SCAN": 0.0, "PBEsol": 0.0, "LDA": 0.0, "HSE06": 0.0}, "about_the_edges": "Against the vacuum beside each face. The film's own edges are its last filled and first empty levels, wherever in the film they lie. The crystal's edges are those of the bulk, placed by the mean potential at the middle layers' cations, so they leave out surface states and confinement.", "the_film's_own_edges": {"r²SCAN+rVV10": {"top": {"ionisation_energy": 7.53, "electron_affinity": 3.44}, "bottom": {"ionisation_energy": 7.53, "electron_affinity": 3.44}, "gap": 4.09}, "one-shot HSE06": {"top": {"ionisation_energy": 8.27, "electron_affinity": 3.01}, "bottom": {"ionisation_energy": 8.27, "electron_affinity": 3.0}, "gap": 5.26}, "HSE06": {"top": {"ionisation_energy": 8.25, "electron_affinity": 3.1}, "bottom": {"ionisation_energy": 8.25, "electron_affinity": 3.1}, "gap": 5.15}}, "the_crystal's_edges": {"r²SCAN+rVV10": {"top": {"ionisation_energy": 7.72, "electron_affinity": 3.45}, "bottom": {"ionisation_energy": 7.72, "electron_affinity": 3.45}, "gap": 4.28}, "one-shot HSE06": {"top": {"ionisation_energy": 8.46, "electron_affinity": 3.01}, "bottom": {"ionisation_energy": 8.46, "electron_affinity": 3.0}, "gap": 5.46}, "HSE06": {"top": {"ionisation_energy": 8.47, "electron_affinity": 3.1}, "bottom": {"ionisation_energy": 8.47, "electron_affinity": 3.1}, "gap": 5.37}}}, "r²SCAN+rVV10_structure": {"about": "Coordinations are Hoppe's effective ones, with their weighted bond lengths. An anion's charge is Bader's, with its hydrogens'. A face's anions are those down to 1.2 Å under its outer layer of cations.", "space_group_within_0.05_A": "P2_1/c", "its_cut_leaves_two_like_faces": true, "the_crystal": {"coordination": 6.8, "bond_A": 2.135, "bader_charge_e": 2.67, "anions": ["4 O on 3 cations at 2.09 Å, -1.31 e", "4 O on 4 cations at 2.19 Å, -1.36 e"]}, "layers_of_cations_from_the_top": {"coordination": [5.3, 6.7, 6.8, 6.8, 6.7, 5.3], "bond_A": [2.084, 2.131, 2.135, 2.135, 2.131, 2.084], "bader_charge_e": [2.58, 2.66, 2.67, 2.67, 2.66, 2.58]}, "spacings_between_them_A": [2.255, 2.829, 2.292, 2.829, 2.255], "their_changes_from_the_crystal's_percent": [-1.9, 0.3, -0.2, 0.3, -1.9], "each_face's_anions_and_any_foreign_ones_inside": {"top": ["2 O on 2 cations at 1.98 Å, -1.22 e", "2 O on 4 cations at 2.23 Å, -1.38 e"], "bottom": ["2 O on 2 cations at 1.98 Å, -1.22 e", "2 O on 4 cations at 2.23 Å, -1.38 e"]}, "cell_A": [[5.155, 0.0, 0.0], [0.0, 5.212, 0.0], [0.0, 0.0, 28.5]], "fractional_positions": {"O": "0.8257 0.0575 0.7545; 0.6660 0.5575 0.7545; 0.2332 0.4975 0.6905; 0.2584 0.9975 0.6905; 0.7405 0.9731 0.6677; 0.7510 0.4731 0.6677; 0.1455 0.8833 0.6038; 0.3457 0.3834 0.6037; 0.6437 0.7495 0.5759; 0.8474 0.2495 0.5759; 0.2371 0.6540 0.5093; 0.2537 0.1541 0.5093; 0.7370 0.1360 0.4908; 0.7538 0.6361 0.4907; 0.1434 0.0402 0.4242; 0.3473 0.5403 0.4241; 0.6455 0.9064 0.3963; 0.8456 0.4064 0.3963; 0.2403 0.8167 0.3323; 0.2508 0.3167 0.3323; 0.7582 0.7927 0.3095; 0.7330 0.2927 0.3095; 0.3255 0.7326 0.2455; 0.1659 0.2327 0.2455", "Zr": "0.5624 0.2466 0.7186; 0.9293 0.7467 0.7186; 0.4482 0.7308 0.6395; 0.0433 0.2309 0.6395; 0.9532 0.9011 0.5402; 0.5377 0.4011 0.5402; 0.0376 0.3890 0.4598; 0.4532 0.8889 0.4598; 0.9481 0.0592 0.3605; 0.5432 0.5593 0.3605; 0.4291 0.0436 0.2814; 0.0621 0.5435 0.2814"}}, "run_times": ["a crystal's r²SCAN+rVV10 relaxation in VASP, with steps from PET-MAD, 2 runs (12 atoms): 274 to 408 s each on 16 vCPUs (AMD EPYC, Intel Xeon).", "a search of the faces with the learned potential PET-MAD, 2 runs (36 atoms): 77 to 245 s each on 16 vCPUs (AMD EPYC, Intel Xeon).", "a film's r²SCAN+rVV10 relaxation in VASP, with steps from PET-MAD, 2 runs (36 atoms): 503 to 518 s each on 16 vCPUs (AMD EPYC, Intel Xeon).", "relaxations with the learned potential PET-MAD (36 atoms): 15 s on 8 vCPUs (AMD EPYC).", "a film's single points in VASP, in r²SCAN+rVV10, r²SCAN, PBEsol and the LDA, with Bader's charges by critic2 (36 atoms): 478 s on 16 vCPUs (AMD EPYC).", "a film's one-shot HSE06 single point in VASP, after one in r²SCAN+rVV10 (36 atoms): 324 s on 16 vCPUs (AMD EPYC).", "a film's HSE06 single point in VASP, after one in r²SCAN+rVV10 (36 atoms): 1,452 s on 32 vCPUs (Intel Xeon).", "a crystal's single points in VASP, in r²SCAN+rVV10, r²SCAN, PBEsol and the LDA, with Bader's charges by critic2, 2 runs (12 atoms): 187 to 194 s each on 8 vCPUs (AMD EPYC).", "a crystal's one-shot HSE06 single point in VASP, after one in r²SCAN+rVV10, 3 runs (12 atoms): 105 to 197 s each on 8 vCPUs (AMD EPYC).", "a crystal's HSE06 single point in VASP, after one in r²SCAN+rVV10, 2 runs (12 atoms): 600 to 854 s each on 16 vCPUs (AMD EPYC).", "a crystal's single points in VASP, in r²SCAN+rVV10, r²SCAN, PBEsol and the LDA, with Bader's charges by critic2 (12 atoms): 179 s on 16 vCPUs (AMD EPYC).", "a crystal's HSE06 single point in VASP, after one in r²SCAN+rVV10 (12 atoms): 1,148 s on 32 vCPUs (AMD EPYC)."]}